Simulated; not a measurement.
{"formula": "Y4CuO7", "space_group": "C2/m", "property": "refractive index and optical absorption", "method": {"name": "r²SCAN by independent particles, moved to HSE06's gap, without excitons, local fields, phonons or spin–orbit coupling", "program": "dft", "known_error": "We have no test on magnets, and in our tests on 54 other crystals with direct gaps over 1.2 eV, it missed the refractive index measured below the gap by 3% on average."}, "notes": ["The onsets share the error of HSE06's gap. In our tests on nine magnetic oxides of copper, HSE06's gap was always wider than the measured one, by 1.4 eV on average.", "The remaining notes are on the crystal's structure and ground state.", "r²SCAN can choose the wrong magnetic order, or give one to a crystal that really has none."], "caution": "Some of these results are doubtful; see the notes after them.", "structure": {"cell": {"a": 12.511, "b": 3.842, "c": 8.905, "beta": 133.77}, "sites": [["Y", "4i", 0.2531, 0, 0.8446], ["Y", "4i", 0.4134, 0, 0.6044], ["Cu", "2a", 0, 0, 0], ["O", "2b", 0, 0.5, 0], ["O", "4i", 0.0899, 0, 0.8917], ["O", "4i", 0.2056, 0, 0.5575], ["O", "4i", 0.3664, 0, 0.3026]], "relaxed_in": "r²SCAN", "starting_structure": "a calculated one from the Alexandria database"}, "values": {"refractive_index_at_long_wavelengths": 2.04, "electronic_permittivity": 4.15, "refractive_index_at_589_nm": 2.11, "refractive_index_at_589_nm_by_polarisation": {"at 61° from c": 1.91, "at 17° from a": 2.02, "along b": 2.37}, "birefringence_at_long_wavelengths": 0.34, "birefringence_at_589_nm": 0.462, "abbe_number": 16, "onset_of_direct_absorption_at_1_per_μm_eV": 3.65, "onset_above_band_gap_eV": 0.02, "onset_of_direct_absorption_at_10_per_μm_eV": 3.65, "direct_absorption_at_589_nm_per_μm": 0, "efficiency_of_an_ideal_solar_cell_0.5_μm_thick_by_direct_absorption_percent": 0.7}, "ground_state": {"method": "r²SCAN", "program": "dft", "energy_above_hull_meV_per_atom": 59, "magnetic_order": "antiferromagnetic"}, "notes_on_the_results": {"notes": ["Every transition is moved up by 2.30 eV, which makes the least direct gap 3.65 eV, as in HSE06. That is also its band gap, to within 0.02 eV.", "The transition across r²SCAN's least direct gap is allowed: its Kane energy 2|p|²/m is 1.00 eV, as a mean over polarisations.", "Some polarisation reaches 1 per μm at 3.65 eV, and at 5.13 eV all of them do, a spread of 1.48 eV. The first polarisation lies along b and the last at 65° from a, 90° apart.", "Up to 11 eV, the mean ε₂, smoothed, has peaks of 6.2 at 3.7 eV, 0.95 at 5.4 eV and 1.8 at 7.1 eV.", "The shift exceeds the gap that it corrects, so the strength of the absorption near the edge is uncertain. Where that absorption is strong, the index is uncertain too, even at long wavelengths. In a magnet one shift for all transitions is crude, and those within an ion's own shell, which colour many such crystals, are missing.", "The remaining notes are on the crystal's structure and ground state.", "Without a U, the gap in r²SCAN of a compound with moments on an open d shell can be several times too narrow."]}, "run_times": {"this_property": ["HSE06 single point with band energies (24 atoms, 36 k-points, bands at 7 k-points, spin-polarised): 94 s on 16 vCPUs (AMD EPYC).", "r²SCAN single point with independent-particle optics, 2 runs (24 atoms, 144 k-points, spin-polarised): 56 s (1 k-point for the optics, 71 empty bands) and 27 min (109 empty bands) on 16 vCPUs (AMD EPYC).", "Together these used 7.7 vCPU-hours."]}}